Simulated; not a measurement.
{"formula": "Ba2CaGa", "space_group": "P4/mmm", "property": "Bader charges", "method": {"name": "r²SCAN, with Bader's analysis of the density", "program": "our DFT code", "known_error": "In our tests on over 100 crystals, our DFT code's and VASP's mean charges of an element differed by 0.01 e in the median, and by about 0.3 e at most, in perchlorates, where our DFT code's match a calculation with all the electrons."}, "notes": ["A Bader charge is not an oxidation state: in a salt it's usually smaller, and in an alloy it also counts how the atoms share the space.", "Our own script averages the atoms' charges, and gives any maximum of the density on a bond between two like atoms of a non-metal or metalloid to those atoms.", "Electrons between the atoms, as in an electride, count as an atom's unless the density has a maximum there."], "structure": {"cell": {"a": 4.135, "c": 10.214}, "sites": [["Ba", "2g", 0, 0, 0.3158], ["Ca", "1c", 0.5, 0.5, 0], ["Ga", "1d", 0.5, 0.5, 0.5]], "relaxed_in": "r²SCAN", "starting_structure": "a calculated one from the Alexandria database"}, "values": {"mean_charges_e": {"Ba": 0.92, "Ca": -0.31, "Ga": -1.53}, "mean_basin_volumes_Å3": {"Ba": 36.0, "Ca": 58.9, "Ga": 43.8}}, "ground_state": {"method": "r²SCAN", "program": "our DFT code", "energy_above_hull_meV_per_atom": 66, "magnetic_order": "none"}, "run_times": {"this_property": ["Our DFT code, r²SCAN single point with Bader charges (4 atoms, 1,280 k-points): 19 s on 4 vCPUs (AMD EPYC)."]}}